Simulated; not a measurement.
{"property": "capture of carriers at a defect's level", "host": "monoclinic HfO₂", "formula": "HfO2", "space_group": "P2_1/c", "defect": "Sr on a site of Hf next to W on a site of Hf", "symbol": "Sr_Hf–W_Hf", "level": "(0/-1)", "series": ["Capture at the levels of Sr_Hf–W_Hf in monoclinic HfO₂", "Capture at the (0/-1) level of Sr_Hf in monoclinic HfO₂, alone and with a neighbouring defect", "Capture at the (0/-1) level of W_Hf in monoclinic HfO₂, alone and with a neighbouring defect"], "method": "Every value is calculated by DFT, and not measured, in our plane-wave PAW DFT code. Each is under its method's name: the screened hybrid HSE06; DD-r²SCAN, which is r²SCAN with a share of 1/ε∞ = 0.22 of unscreened exact exchange; the middle-range hybrid HISS; or plain r²SCAN, whose gap is too narrow. The cell has 144 sites, on r²SCAN's lattice, with one mean-value k-point and smooth cutoffs centred on 510 eV (HSE06 and HISS) and 540 eV (DD-r²SCAN and r²SCAN). Each charge's start came from a search of many sites, shapes and spins in r²SCAN and HSE06, on an earlier build. HSE06 relaxed those starts. To find two states that a downhill path joins, one charge's structure is then given the other charge and relaxed. Each method relaxed both states at those spins, and followed each along the line through the minima, with closed shells kept unpolarised. Lower electronic states were searched for at both minima's structures, and not at the other points. The points take a looser SCF tolerance than the default, which moved a test's energy by under 0.2 meV. Where the carrier leaves its orbital on the defect, the difference of the two curves is extended as a straight line. Levels have Kumagai and Oba's correction (Phys. Rev. B 89, 195205), and count from that method's own band edges. The ions beyond the cell are added, as a second vibration that a point charge displaces, to the relaxation energies, Huang–Rhys factors, light, barriers and cross-sections. Cross-sections follow Alkauskas, Yan and Van de Walle (Phys. Rev. B 90, 075202), on each method's anharmonic curves. All take HSE06's electron–phonon coupling with the bands within 26 meV of the edge, uncorrected for the cell's charge, and a point charge's Sommerfeld factor at HSE06's harmonic mean mass. That analysis is by our own code. There is no spin–orbit coupling, dispersion term, vibrational entropy or narrowing of the gap by vibrations.", "lab_check": {"result": "This kind missed most of the marks that were set before it was compared with measurements. Only its levels passed. The figures are HSE06's, mostly for Si, Ge and GaN, and no gate oxide or silicon nitride was checked.", "levels": "Passed in HSE06 and DD-r²SCAN, and missed in the other two. 55 of 57 were found, and missed by 0.13 eV on average (10% of the gap), and by up to 0.67. DD-r²SCAN's missed by 0.13, HISS's by 0.18 and r²SCAN's by 0.28. Differences within a host missed by 0.14 eV, which is 90% of their mean size, though those over 0.2 eV had the right sign in 93% of pairs. The only three in oxides (Ga₂O₃ and ZnO) were all about 0.4 eV too shallow (34 to 71% of their depth). HSE06's gaps of GaN and AlN are 8% too narrow, and the other hybrids' 5 to 16% too wide. Oxides' gaps may be further off.", "relaxation_energies": "Missed. 20 were too large by 0.17 eV on average (53% of the measured mean), as an offset and not a factor, and the other hybrids' were larger still. In GaN about 0.07 eV of that comes from how the measured ones are defined. Changes within a host were good to 28%, and those over 0.1 eV had the right sign in 96% of pairs. Ten phonon energies were 37% too low, largely as they leave out the ions beyond the cell.", "light": "Missed. All 16 energies were too low, by 0.45 eV on average (17%; DD-r²SCAN's missed by 12% and HISS's by 11%) and by up to 1.3 in ZnO, though changes over 0.2 eV within a host all had the right sign. Ten widths in GaN were within 11% on average, but their order was unreliable.", "cross_sections": "Missed badly. 30 of 44 got a value. The 16 that release under three times their relaxation energy were off by a median factor of 10, and by up to 10⁵. The other 14 were off by a median factor of about 6,000, and by up to 10¹⁰ or more, nearly all too low, as were all 7 at attractive centres.", "barriers": "Missed. The cross-sections' own had a value for only 11, which missed by 0.02 eV on average, or as much as their size. Of the 16 classical barriers on the curves, 8 were under 0.1 eV, and the rest were 0.12 to 2.3 eV. So a high barrier or a small cross-section here doesn't show that the real capture is slow."}, "known_error": "A random sample, of 69 levels of 25 defects, was repeated in HSE06 in a cell about twice as large, at one k-point. In gaps over 2 eV the levels moved by 0.3% of the gap on average, the relaxation energies by 1.5% of their mean and the barriers by 5% of theirs. In narrower gaps those were 1.3%, 7% and 27%, the last mostly in a few cases. Cross-sections typically moved under twofold, but at worst by over 10⁵ (in Ge). By the later, fuller set of those repeats, about one in nine distances between the minima, and one in seven Huang–Rhys factors, moved by 10% or more. Searching 26 crossings in all coordinates changed their barriers by about 20% of their mean, and lowered 5 by over 0.1 eV. In a small cell, VASP's HSE06 repeated 172 sums of the two relaxation energies to 0.3% of their mean in the wider gaps, and to 0.5% in the narrower. In one more it ended in another electronic state, and was 55% higher. A barrier that rests on an extended curve is rough. Searching 61 defects again, with three times the random moves, found a lower state at 7 of their 183 stable charges (4%).", "definitions": "Q is the mass-weighted distance along the straight line from the higher charge's minimum (x = 0) to the lower's (x = 1). A charge's relaxation energy is its energy at the other's structure above its own minimum. Its phonon energy is from the cell's curvature along Q about that minimum, and its Huang–Rhys factor counts the phonons in its relaxation. A barrier on the curves is the least classical energy at which the two states meet, with the carrier at its band's edge. Tunnelling or a crossing off the line can make a real activation energy far lower, and a repulsive centre's field adds to it. Marcus's is (released − λ)²/4λ, for the mean relaxation energy λ, where the two are within twofold. A capture is inverted if it releases more than the final charge's relaxation energy. Light's energies are vertical ones, between the level and that band's edge. They're given where they lie in the gap and both charges keep the carrier on the defect, and don't show that it glows. A width is at half height, for a Gaussian. It takes one vibration along the line for all those in the cell, and so is narrower than they would give wherever soft and stiff ones both take part. A cross-section is for direct capture by many phonons alone, into one final structure, and is the coefficient over √(3kT/m), with the density-of-states mass. It leaves out capture through excited or hydrogen-like states, other vibrations, Auger capture and light, so a real one can be far larger. The carrier is taken to be in its band, though many oxides trap holes by themselves. A host's atom between the sites, with an empty site beside it, has sometimes just swung aside by about 1 Å, with its bonds whole. A small v is a vacancy.", "notes_with_values_in_HSE06_unless_they_name_another_method": ["In this host HSE06 traps a hole with no defect, about 0.11 eV from its band's edge. So a defect binds one only by as much as its level is deeper than that."], "band_gap_eV": {"HSE06": 5.72, "DD-r²SCAN": 6.58, "HISS": 6.58, "r²SCAN": 4.59}, "level_above_valence_band_eV": {"HSE06": 3.36, "DD-r²SCAN": 3.69, "HISS": 3.72, "r²SCAN": 2.73}, "distance_between_the_minima_u½Å": {"HSE06": 1.97, "DD-r²SCAN": 2.09, "HISS": 2.04, "r²SCAN": 1.85}, "longest_move_of_an_atom_Å": {"HSE06": 0.14, "DD-r²SCAN": 0.16, "HISS": 0.15, "r²SCAN": 0.13}, "part_of_each_relaxation_energy_from_ions_beyond_the_cell_eV": 0.28, "states": [{"charge": 0, "net_spin_μB": 0, "structure_in_HSE06": "One Sr lies on a 7-fold site of Hf, with 7 O at 2.27 to 2.49 Å. One W lies on a 7-fold site of Hf, with 7 O at 1.80 to 2.26 Å. Those two atoms are 3.34 Å apart.", "relaxation_energy_eV": {"HSE06": 0.94, "DD-r²SCAN": 0.98, "HISS": 1.02, "r²SCAN": 0.87}, "phonon_energy_meV": {"HSE06": 38, "DD-r²SCAN": 37, "HISS": 39, "r²SCAN": 38}, "Huang_Rhys_factor": {"HSE06": 21.0, "DD-r²SCAN": 22.0, "HISS": 22.0, "r²SCAN": 19.0}}, {"charge": -1, "net_spin_μB": 1, "structure_in_HSE06": "One Sr lies on a 7-fold site of Hf, with 7 O at 2.27 to 2.46 Å. One W lies on a 7-fold site of Hf, with 7 O at 1.88 to 2.23 Å. Those two atoms are 3.32 Å apart.", "relaxation_energy_eV": {"HSE06": 0.96, "DD-r²SCAN": 1.01, "HISS": 1.04, "r²SCAN": 0.88}, "phonon_energy_meV": {"HSE06": 39, "DD-r²SCAN": 38, "HISS": 40, "r²SCAN": 39}, "Huang_Rhys_factor": {"HSE06": 21.0, "DD-r²SCAN": 23.0, "HISS": 23.0, "r²SCAN": 19.0}}], "electron_capture": {"reaction": "Sr_Hf–W_Hf(0) + e⁻ → Sr_Hf–W_Hf(-1)", "centre": "neutral", "energy_released_eV": {"HSE06": 2.36, "DD-r²SCAN": 2.89, "HISS": 2.85, "r²SCAN": 1.86}, "barrier_rests_on_an_extended_curve_in": "DD-r²SCAN and r²SCAN", "Marcus's_barrier_eV": {"HSE06": 0.52, "DD-r²SCAN": 0.9, "HISS": 0.8, "r²SCAN": 0.28}, "emitted_light_eV": {"HSE06": 1.4, "DD-r²SCAN": 1.88, "HISS": 1.81, "r²SCAN": 0.98}, "its_width_at_0_K_eV": {"HSE06": 0.52, "DD-r²SCAN": 0.52, "HISS": 0.54, "r²SCAN": 0.5}, "absorbed_light_that_frees_the_carrier_eV": {"HSE06": 3.3, "DD-r²SCAN": 3.87, "HISS": 3.87, "r²SCAN": 2.73}, "direct_multiphonon_cross_section_at_300_K_cm²": {"HSE06": 6.2e-20, "DD-r²SCAN": 3.5e-23, "HISS": 2.6e-22, "r²SCAN": 1e-17}, "its_range_among_the_hybrids_in_decades": 3.2, "in_HSE06": {"coupling_eV_per_u½Å": 0.023, "coupling_taken_at": "Sr_Hf–W_Hf(-1)", "Sommerfeld_factor_at_300_K": 1.0, "coefficient_at_300_K_cm³_per_s": 5.8e-13, "cross_section_cm²": {"150 K": 1.6e-20, "450 K": 3.1e-19}, "its_activation_energy_near_300_K_eV": 0.09}}, "hole_capture": {"reaction": "Sr_Hf–W_Hf(-1) + h⁺ → Sr_Hf–W_Hf(0)", "centre": "attractive", "energy_released_eV": {"HSE06": 3.36, "DD-r²SCAN": 3.69, "HISS": 3.72, "r²SCAN": 2.73}, "Marcus's_barrier_eV": {"HSE06": 1.53, "DD-r²SCAN": 1.82, "HISS": 1.75, "r²SCAN": 0.98}, "emitted_light_eV": {"HSE06": 2.42, "DD-r²SCAN": 2.71, "HISS": 2.7, "r²SCAN": 1.86}, "its_width_at_0_K_eV": {"HSE06": 0.51, "DD-r²SCAN": 0.52, "HISS": 0.53, "r²SCAN": 0.5}, "absorbed_light_that_frees_the_carrier_eV": {"HSE06": 4.32, "DD-r²SCAN": 4.7, "HISS": 4.77, "r²SCAN": 3.61}, "doubts_on_the_cross_section": "In HSE06 the capture releases over three times its relaxation energy, where one vibration gives far too little, and other routes usually take over. An attractive centre often captures much faster through its hydrogen-like states.", "direct_multiphonon_cross_section_at_300_K_cm²": {"HSE06": "under 1e-24", "DD-r²SCAN": "under 1e-24", "HISS": "under 1e-24", "r²SCAN": 1.8e-23}, "in_HSE06": {"coupling_eV_per_u½Å": 0.0063, "coupling_taken_at": "Sr_Hf–W_Hf(0)", "Sommerfeld_factor_at_300_K": 15.0}}, "agreement_between_methods": {"the_level_lies": {"in the gap's upper half": "HSE06, DD-r²SCAN, HISS and r²SCAN"}, "the_lower_barrier_on_the_curves_is": {"the electron's": "HSE06, DD-r²SCAN, HISS and r²SCAN"}, "the_electron's_capture_is": {"inverted": "HSE06, DD-r²SCAN, HISS and r²SCAN"}, "the_hole's_capture_is": {"inverted": "HSE06, DD-r²SCAN, HISS and r²SCAN"}, "range_of_λ_among_the_hybrids_as_percent_of_its_mean": 8}, "atoms_in_HSE06": {"orbital_that_takes_the_carrier": "By Löwdin's projections at x = 0.5 and one k-point, which can make like atoms differ, it has 66% on W1 (mostly d) and 9% on O1 (mostly p), and 1% on the half of the atoms that is furthest from the defect.", "bonds_and_near_distances_that_change_most_Å_from_0_to_-1": ["Hf2–O1 2.237 → 2.071", "Hf1–O6 2.499 → 2.363", "Hf3–O4 2.390 → 2.280", "O1–W1 1.804 → 1.905", "O6–W1 2.124 → 2.218", "O13–Hf2 2.149 → 2.228"], "columns": "atom | place at x = 0, in Å from the defect's middle | move to x = 1, in Å | moments at x = 0 and 1, in μB | Bader charges likewise", "nearest_atoms": ["Sr1 | -1.21 0.20 -1.14 | -0.01 0.01 0.03 | 0.00 0.01 | 1.60 1.59", "W1 | 1.21 -0.20 1.14 | 0.01 0.02 -0.03 | 0.00 0.74 | 3.20 2.86", "O1 | -0.24 0.88 1.05 | -0.10 0.04 0.02 | 0.00 0.06 | -1.15 -1.25", "O2 | 0.79 -0.78 -0.59 | 0.01 0.04 -0.04 | 0.00 0.01 | -1.23 -1.25", "O3 | 0.10 -1.58 1.75 | -0.02 -0.02 0.03 | 0.00 0.03 | -1.24 -1.29", "O4 | 1.90 1.22 2.43 | -0.05 0.07 0.06 | 0.00 0.02 | -1.34 -1.36", "O5 | 2.27 -1.14 2.70 | 0.03 0.01 -0.02 | 0.00 0.01 | -1.34 -1.36", "O7 | 2.27 1.38 -0.07 | 0.01 0.01 0.01 | 0.00 0.01 | -1.38 -1.38", "O8 | -0.06 2.03 -1.82 | 0.00 -0.01 0.00 | 0.00 0.00 | -1.34 -1.34", "O9 | -2.04 -1.33 -2.65 | 0.00 0.01 0.00 | 0.00 0.00 | -1.40 -1.40", "O10 | -2.46 -1.39 0.18 | -0.02 -0.01 0.00 | 0.00 0.00 | -1.39 -1.39", "O11 | -2.86 1.50 0.05 | -0.05 0.00 -0.01 | 0.00 0.00 | -1.41 -1.41", "O12 | -2.48 1.43 -2.83 | 0.00 0.00 0.00 | 0.00 0.00 | -1.40 -1.40", "Hf1 | 1.68 -2.36 -1.54 | 0.02 0.02 0.03 | 0.00 0.01 | 2.77 2.77", "Hf2 | -1.72 2.48 1.57 | 0.04 -0.05 -0.01 | 0.00 0.01 | 2.77 2.76", "Hf3 | 0.76 2.89 3.70 | 0.01 0.00 0.00 | 0.00 0.00 | 2.76 2.76", "O13 | -2.75 3.97 2.72 | -0.01 0.01 0.01 | 0.00 0.00 | -1.40 -1.41"]}, "curves_in_HSE06": {"columns": "x | Q in u½Å | the cell's energy in eV above its own minimum, of Sr_Hf–W_Hf(0) | of Sr_Hf–W_Hf(-1). Brackets mark a point that the curve leaves out, as one charge's electrons are changing their state there or before it, and a dash one that wasn't obtained.", "points": ["-1.87 | -3.69 | 2.616 | –", "-1.40 | -2.75 | 1.413 | (3.723)", "-0.93 | -1.83 | 0.610 | 2.441", "-0.46 | -0.90 | 0.144 | 1.410", "0.00 | 0.00 | 0.000 | 0.675", "0.25 | 0.49 | 0.042 | 0.383", "0.50 | 0.98 | 0.166 | 0.172", "0.75 | 1.48 | 0.371 | 0.043", "1.00 | 1.97 | 0.657 | 0.000", "1.45 | 2.85 | 1.380 | 0.145", "1.91 | 3.76 | 2.410 | 0.611", "2.36 | 4.65 | 3.735 | 1.417", "2.82 | 5.55 | 5.421 | 2.625"]}, "host_crystal": {"primitive_cell_Å": ["5.1136 0.0000 -0.0068", "0.0000 5.1816 0.0000", "-0.8647 0.0000 5.2237"], "supercell_matrix": [[-1, 2, -1], [1, 2, 1], [2, -1, -1]], "nearest_image_Å": 12.4, "means_over_directions_in_r²SCAN": {"optical_permittivity": 4.55, "static_permittivity": 17.6, "mean_longitudinal_optical_phonon_meV": 83}, "masses_of_one_band_and_valley_in_HSE06": {"electron": {"density_of_states": 1.6, "harmonic_mean": 1.3}, "hole": {"density_of_states": 3.1, "harmonic_mean": 2.7}}}, "run_times": ["HSE06 relaxation and search for lower electronic states in our DFT code, 3 runs (144 atoms): 30 to 47 s each on one H100.", "HSE06 in our DFT code: both charges' relaxations, the points of both curves, and the searches for lower electronic states (144 atoms): 266 s on one H100.", "HSE06 relaxation of the perfect supercell, and band edges in the primitive cell, in our DFT code (144 atoms): 19 s on one H200.", "HSE06 electron–phonon couplings with the band edges in our DFT code (144 atoms): 173 s on one H100.", "DD-r²SCAN in our DFT code: both charges' relaxations, the points of both curves, and the searches for lower electronic states (144 atoms): 338 s on one H100.", "DD-r²SCAN relaxation of the perfect supercell, and band edges in the primitive cell, in our DFT code (144 atoms): 17 s on one H200.", "HISS in our DFT code: both charges' relaxations, the points of both curves, and the searches for lower electronic states (144 atoms): 367 s on one H100.", "HISS relaxation of the perfect supercell, and band edges in the primitive cell, in our DFT code (144 atoms): 49 s on one H200.", "r²SCAN in our DFT code: both charges' relaxations, the points of both curves, and the searches for lower electronic states (144 atoms): 1,213 s on 32 vCPUs (Intel Xeon 6975P-C).", "r²SCAN relaxation of the perfect supercell, and band edges in the primitive cell, in our DFT code (144 atoms): 20 s on 32 vCPUs (AMD EPYC)."]}